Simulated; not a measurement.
{"formula": "TiO2", "space_group": "P4_2/mnm", "property": "quasiparticle band gap", "method": {"name": "G₀W₀ from r²SCAN with the DFT code's correction for the incomplete basis, without phonons or spin–orbit coupling", "program": "The DFT code, with the basis correction from", "known_error": "In our tests on 28 compounds of Ti, V or Cr, G₀W₀ from r²SCAN with the basis correction and the self-energy's diagonal alone missed 9 measured band gaps by 0.3 eV on average (by 6% in the median) and by 0.9 at worst, and was too wide in 7 and too narrow in 2. It lay from 0.27 eV below to 2.61 eV above the 19 measured optical gaps, which excitons can lower, and differed from them by 32% in the median. Spin–orbit coupling was included in 24 of those tests."}, "notes": ["Excitons absorb light below this gap: by some tens of meV in a covalent semiconductor, by up to several tenths of an eV in an oxide, and by 1 to 4 eV where molecular ions or separate groups, such as NO₂⁻ or VO₄³⁻, hold them.", "The remaining notes are on the crystal's structure and ground state.", "A real form can lie above another if it is made at high pressure or temperature. DFT can also misrank two forms, as r²SCAN puts rutile above anatase, and hcp Co above bcc."], "caution": "Some of these results are doubtful; see the notes after them.", "structure": {"cell": {"a": 4.597, "c": 2.953}, "sites": [["Ti", "2a", 0, 0, 0], ["O", "4f", 0.3046, 0.3046, 0]], "relaxed_in": "r²SCAN", "starting_structure": "a measured one from the Crystallography Open Database"}, "values": {"band_gap_eV": 3.2, "gap_type": "direct, or nearly so", "valence_top_at": "Γ", "conduction_bottom_at": "Γ", "least_direct_gap_eV": 3.2, "numerical_error_eV": 0.25, "quasiparticle_weight_at_valence_top": 0.72, "quasiparticle_weight_at_conduction_bottom": 0.73, "gap_between_the_same_states_in_r²SCAN_eV": 2.27, "gap_between_the_same_states_with_bare_exchange_eV": null}, "measured": ["The measured band gap is 3.03 eV, at an unstated temperature, taken here to be of the form with space group P4_2/mnm (quoted by Kolesov et al., arXiv:1612.05679, 2016).", "A measured gap includes the effects of vibrations and of spin–orbit coupling, which usually narrow it, and an optical one is lower again by the exciton's binding. Where the gap is indirect, a value that isn't said to be direct or indirect may be the lowest direct gap.", "Measured: band gap 3.03 eV (rutile, bulk).", "Measured: band gap 3.0 eV (rutile).", "Measured: band gap 3.0 eV (rutile, direct).", "Measured: smallest direct gap 3.2 eV (rutile)."], "ground_state": {"method": "r²SCAN", "program": "dft", "energy_above_hull_meV_per_atom": 14, "band_gap_eV": 2.22, "magnetic_order": "none"}, "notes_on_the_results": {"notes": ["Other k-points, in another valley or along a flat band, lie so near an edge in energy that whether the gap is direct is too close to tell.", "On 126 k-points, with the screening and the empty bands cut off at 100 eV, G₀W₀'s gap is an unconverged 3.24 eV between the final edge states. Extrapolating the mesh, from 64 and 126 points, changes that by +0.02 eV. The DFT code's own correction for the incomplete basis, taken from two further runs on that finer mesh, one without it and one with it and with the program's own choice of bands and screening cutoff, changes it by −0.06 eV. An edge lies between the mesh's points, where the correction is interpolated. The numerical error is about ±0.25 eV, mostly from the basis. The basis's share of that error isn't measured for this crystal, but is taken as 40% of the correction, and at least 0.25 eV.", "An edge lies at a k-point that only the coarser mesh has, so the gap with bare exchange isn't given.", "The compact d levels of Ti converge very slowly with the basis in GW, so where they form a band edge, the gap rests on the DFT code's correction for that basis, and may be off by a few tenths of an eV. Its accuracy isn't established for Ti, where the error may be larger.", "As is usual, this G₀W₀ takes only the self-energy's diagonal, and linearises the quasiparticle equation. The weights Z are from the runs without the basis correction.", "The DFT code gives the quasiparticle levels and their correction for the basis, and our own scripts extrapolate them in k-points and interpolate them onto a denser mesh of k-points.", "The remaining notes are on the crystal's structure and ground state.", "The crystal lies 14 meV per atom above another structure of this formula, a measured one (COD 7206075) in space group I4_1/amd."]}, "run_times": {"this_property": ["G₀W₀@r²SCAN quasiparticle energies with their ground state, 2 runs (6 atoms, 166 bands, 100 eV screening cutoff): 50 s (64 k-points) and 2.2 min (126 k-points) on 4 vCPUs (AMD EPYC).", "r²SCAN single point with band energies (6 atoms, 144 k-points, bands at 30 k-points): 3 s on 4 vCPUs (Intel Xeon).", "G₀W₀@r²SCAN quasiparticle energies without the basis correction, with their ground state (6 atoms, 126 k-points, 166 bands, 100 eV screening cutoff): 37 s on 4 vCPUs (Intel Xeon).", "G₀W₀@r²SCAN quasiparticle energies with the basis correction, with their ground state (6 atoms, 126 k-points, 139 bands, 100 eV screening cutoff): 37 s on 4 vCPUs (Intel Xeon).", "Together these used 17 vCPU-minutes."]}}